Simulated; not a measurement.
{"step": "TiCl* + H* → Ti* + HCl*", "face": "TiN(100)", "about": "Part of a network of reactions for the thermal atomic layer deposition of TiN on itself. The slab was cut from the crystal at rev-vdW-DF2's lattice (a = 4.230 Å), and is 6.4 Å thick, with its lowest 50% of atoms held and N and Ti outermost. In rev-vdW-DF2 it had the lowest surface energy of 6 endings with the film's own formula, of 6 low-index faces that aren't polar, each in its smallest cell. In rev-vdW-DF2's tests of this slab with Cl, CO and an adatom, a finer k-mesh than the energies' moved an energy of adsorption by up to 0.03 eV (1.4%), a wider cell (where the site was the same) by 0.010 eV (0.5%), and more held layers by 0.12 eV (6.2%), where the percentages are of those energies' mean size. Its low work function can bring the program's warning of density in the vacuum, but 7.5 Å more vacuum moved the energies of NH₃, NH₂ and Br by under 0.001 eV (0.1% of their binding). Vibrations are taken on a rigid slab, so by the reduced mass the stretch of a bond to one of its N, other than H's, can be a quarter or more too low.", "method": "Plane-wave PAW DFT in our DFT code. rev-vdW-DF2 made the structures and vibrations, from starts that learned potentials proposed, and r²SCAN+rVV10, optB88-vdW and RPBE are single points on those structures. optB88-vdW is close kin to rev-vdW-DF2, so their agreement shows little, and RPBE has no dispersion, so it binds large fragments too weakly. A star marks what is adsorbed. Each fragment is alone in its cell on a clean face, where a film that grows is crowded and rough. Energies are electronic, with no zero-point energy unless they say so. The slab is Ti48N48, with its lowest 48 atoms held, in a cell of 1.07 nm² by 25 Å, with a dipole correction. Its k-mesh is 2×2 shifted for structures and 3×3 for energies, which are extrapolated from a Gaussian smearing of 0.2 eV. Each energy had a search for lower electronic states. rev-vdW-DF2's also tested for a magnet, and the other methods have spin only where it found one. Wavenumbers are with the slab held still, so by the reduced mass the stretch of a bond to one of its atoms is too low, by up to about half where that atom is much the lighter. Reactants and products are each at their lowest found, and apart, from runs that aren't among those timed here. Atoms count as bonded within 1.22 times the sum of their covalent radii plus 0.1 Å, and hollows of different stacking aren't told apart.", "search": "The learned potential PET-MAD began 36 scans and 80 guesses with the bonds half made, and refined the lowest, which it also tried at 24 other places. Another learned potential climbed from 32 copies of the lowest tops. DFT tried 1 of the lowest paths, and a lower one may exist. Moves between sites and conformers are taken to be faster than the step. One calculator jumped between all these structures, which is the likely cause of any warning on its trajectory's energy.", "known_errors": ["Against 15 barriers of small molecules on Ru, Rh, Ir and NiAl, derived from measurements (three are those of functionals that match molecular beams, one of them RPBE), the mean absolute error was 0.41 eV (46% of the mean size) in rev-vdW-DF2, 0.50 (55%) in r²SCAN+rVV10, 0.35 (39%) in optB88-vdW and 0.16 (18%) in RPBE. On average rev-vdW-DF2 put the 7 from the gas 0.56 eV (77%) too low, the 5 splittings on the surface 0.29 eV (31%) too low and the 3 recombinations 0.28 eV (22%) too high. In rev-vdW-DF2, 29 differences between them of over 0.2 eV (0.87 on average) were 58% off, and 86% had the right sign. So rev-vdW-DF2 missed our pass mark (0.2 eV and 25%, with differences under 50% off and 85% right in sign). RPBE met it. Trends between faces are barely tested. No measured case had a halogen, a precursor or a large ligand, or was on Mo or a silicide.", "In all 26 whole reactions that were checked against tabulated enthalpies (of metal halides, carbonyls and RuO₄), all four methods put the way from the gaseous precursor to the film too far uphill, by a mean 1.6 to 1.9 eV a molecule (47% to 57% of the mean size). Their spread doesn't show this error, and how it's shared among the steps is unknown.", "A random 162 steps were searched again on PET-MAD alone, about three times as hard and from another seed. In rev-vdW-DF2 its top was over 0.1 eV lower (about 14% of a typical barrier) in 24, and that much higher in 11. Only 10 of the lower ones were converged saddles that lead to the products, and those were at most 0.5 eV lower.", "As a test of the program alone, VASP made r²SCAN+rVV10 single points on the same structures for 1099 steps of smaller fragments without spin. Its barriers differed from our DFT code's by a mean 0.004 eV (0.6% of their mean size), and by at most 0.03."], "outcome": "The top is a saddle that was converged on DFT's forces, with a negative curvature along its mode. DFT relaxations from its two sides gave the structures before and after it. Those could stop at 0.05 eV/Å, so either may be a shelf and no true minimum. It's the highest point of a path of several stages, not all of which DFT followed.", "top_above_the_reactants_eV": {"rev-vdW-DF2": 2.15, "r²SCAN+rVV10": 2.33, "optB88-vdW": 2.23, "RPBE": 2.1, "range": "0.23 eV, 10% of their mean size (0.18 eV without RPBE)"}, "rates": {"about": "By transition-state theory, at kT/h over the highest in free energy of the top and the two sides, with no tunnelling, diffusion or count of equivalent paths. Where two fragments meet, a constant is per site, and is to be multiplied by both coverages. The adsorbate's atoms vibrate harmonically on a rigid slab, with imaginary modes and those under 50 cm⁻¹ raised to that, which understates the entropy of what is loosely bound.", "°C": [200, 300, 400], "forward": {"rev-vdW-DF2_zero_point_change_to_the_top_eV": -0.12, "rev-vdW-DF2_prefactor_over_the_top_at_300_°C_per_s": "3.9e+13", "log10_rate_constant_per_s": {"rev-vdW-DF2": [-8.1, -4.2, -1.5], "r²SCAN+rVV10": [-10.1, -5.9, -2.9], "optB88-vdW": [-9.0, -4.9, -2.1], "RPBE": [-7.6, -3.8, -1.1], "range": [2.5, 2.1, 1.8], "range_without_RPBE": [2.0, 1.7, 1.4]}}}, "in_rev-vdW-DF2": {"apart": {"TiCl*": "Ti to 1 N and 4 Ti; Cl to 1 Ti", "H*": "H to 1 Ti", "Ti*": "Ti to 2 N and 2 Ti"}, "along_the_path": {"before": {"eV_against_the_top_on_the_structures_mesh": -2.02, "parting_Ti1–Cl2_Å": 2.31, "forming_Cl2–H3_Å": 4.21, "bonded": "Ti to 1 N and 4 Ti; Cl to 1 Ti; H to 1 Ti"}, "top": {"eV_against_the_top_on_the_structures_mesh": 0.0, "parting_Ti1–Cl2_Å": 2.31, "forming_Cl2–H3_Å": 1.83, "bonded": "Ti to 1 N and 4 Ti; Cl to 1 Ti"}, "after": {"eV_against_the_top_on_the_structures_mesh": -0.13, "parting_Ti1–Cl2_Å": 2.41, "forming_Cl2–H3_Å": 1.4, "bonded": "Ti to 1 N and 4 Ti"}}, "at_the_top": {"bonds_to_the_slab_Å": {"Ti1–N(s)": [1.87], "Ti1–Ti(s)": [2.83, 2.93, 2.93, 3.04], "Cl2–Ti(s)": [2.88]}, "own_bonds_Å": {"Ti1–Cl2": 2.31}, "bader_charge_e": 0.17, "bader_charges_e": {"Ti1": 0.85, "Cl2": -0.6, "H3": -0.09}, "work_function_eV": {"clean": 3.17, "with_it": 3.99}, "d_band_centre_of_the_bonded_atoms_when_clean_eV": 0.79, "moment_of_the_cell_μB": 0.33, "largest_move_of_a_slab_atom_Å": 0.12, "wavenumbers_cm-1": "503i 51 77 94 99 238 248 315 359", "structure_Å": "Ti1 0.00 0.00 1.85; Cl2 2.06 0.41 2.81; H3 2.45 0.47 4.59; Ti(s) -0.55 2.13 -0.09; Ti(s) -2.28 -0.46 -0.11; Ti(s) 0.30 -2.18 -0.09; Ti(s) 2.04 0.41 -0.07; N(s) -0.13 -0.02 -0.02"}}, "notes": ["HCl* has no energy, as it relaxed to Cl* + H*."], "doubts": ["Some of these results are doubtful; see the notes after them."], "notes_on_the_results": {"doubts": ["No minimum was found for HCl on this face, so the barrier leaves out the products. With HCl as a gas they lie 2.45 eV above the reactants in rev-vdW-DF2, and 0.30 eV above this top, so freeing it takes at least that much more."]}, "run_times": ["a search for a fragment's poses with the learned potential PET-MAD (98 atoms): 219 s on 16 vCPUs (Intel Xeon).", "a search for a step's saddles with the learned potential PET-MAD (99 atoms): 5,603 s on 16 vCPUs (Intel Xeon).", "rev-vdW-DF2 search for a saddle and its ends in our DFT code, with the learned potential PET-MAD choosing the steps (99 atoms): 2,714 s on 16 vCPUs (Intel Xeon).", "rev-vdW-DF2 relaxation of a slab in our DFT code (96 atoms): 72 s on 16 vCPUs (Intel Xeon).", "rev-vdW-DF2 single point on a slab in our DFT code, with a search for lower electronic states, 3 runs (96 to 99 atoms): 53 to 817 s each on 16 vCPUs (AMD EPYC, Intel Xeon).", "r²SCAN+rVV10 single point on a slab in our DFT code, with a search for lower electronic states, 2 runs (96 to 99 atoms): 141 to 628 s each on 16 vCPUs (AMD EPYC).", "optB88-vdW single point on a slab in our DFT code, with a search for lower electronic states, 2 runs (96 to 99 atoms): 53 to 598 s each on 16 vCPUs (AMD EPYC, Intel Xeon).", "RPBE single point on a slab in our DFT code, with a search for lower electronic states, 2 runs (96 to 99 atoms): 125 to 902 s each on 16 vCPUs (Intel Xeon).", "searches for saddles and their ends with a learned potential, and not DFT (99 atoms): 26 s on one shared H100.", "rev-vdW-DF2 force constants of an adsorbate by finite differences in our DFT code (99 atoms): 566 s on 16 vCPUs (AMD EPYC)."]}